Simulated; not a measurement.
{"material": "amorphous Dy₀.₈Hf₀.₂O₁.₆ on 4H-SiC", "family": "amorphous insulators on GaN and silicon carbide", "design": {"channel": "4H-SiC", "host": "Dy", "guest": "Hf", "share": 0.2, "nitrogen": 0}, "what": "one periodic stack of amorphous Dy₀.₈Hf₀.₂O₁.₆ and 4H-SiC(0001), with two interfaces", "formula": "Dy28Hf7C120H24O68Si120", "method": "Quenched from the melt with the learned potential PET-MAD, and partly relaxed in r²SCAN (our DFT code) with the channel's inner planes held. The barriers use this stack's line-up, HSE06 edges for the channel, and dielectric-dependent PBE0 edges for the vibrating glass. The channel is two mirrored halves, whose backs are capped with hydrogen and face each other across a gap.", "check_against_measurements": {"summary": "Barriers for holes were compared with 18 photoemission values from three groups, mostly of simple oxides on GaN. A change of insulator within one group's values was 0.63 eV off, against 1.03 eV for predicting no change, but among the metal oxides alone it was hardly better than predicting no change. Barriers for electrons failed the same check (1.6 eV off, no better than no change), and oxynitrides, the interface's own dipole and the other properties are unchecked.", "properties": {"barrier for holes": {"bar": "missed, with an error in a change of 0.63 eV, where 0.5 was allowed and predicting no change gives 1.03", "least_change_taken_as_resolved": "0.65 eV"}}, "failed": {"barrier for electrons": "an error in a change of 1.63 eV, against a bar of 0.50 and 1.60 for predicting no change"}}, "known_limit": "Against 12 measured cases on GaN and SiC, ten of this method's conduction edges were within about 0.8 eV, as often high as low. MgO's was about 3 eV too low, and that of an oxide of Al and Ti 1.5 eV too high. So a change in the barrier for electrons between insulators was no better than predicting none. Where our DFT code holds a lanthanide's 4f shell in the core, it uses pslibrary's PAW files with an added f projector. That projector was set by agreement with VASP, so a repeat in VASP isn't wholly independent.", "caveats": ["The learned potential treated Dy as Y. DFT has Dy with its 4f shell in the core, so the edges leave out any 4f levels.", "By our own rule, a cell is partly crystallised if its cations' strongest Bragg peak is over half a perfect crystal's. Glassy ones have 0.15 to 0.4 of it, and some lie between.", "The hybrid's gaps of these glasses can miss those of real films by about 2 eV either way. Silica's is 9.9 eV against a measured 8.9 (Afanas'ev and Stesmans, 2000), and MgO's barriers on GaN are 2.3 eV for holes and 0.1 for electrons, against a measured 1.2 and 2.8 (Supardan and colleagues, 2019)."], "caution": "Some of these results are doubtful; see the notes after them.", "quench_ps": 13.8, "partly_crystallised": false, "strongest_bragg_peak_of_the_cations": 0.473, "barriers_ev": {"electrons": -0.218, "holes": 2.596}, "r2scan_gap_at_one_k_point_ev": 2.203, "largest_force_left_ev_angstrom": 0.12, "structure_from_learned_potential": {"lattice_angstrom": [[9.228, 5.328, 0.0], [-9.228, 5.328, 0.0], [0.0, 0.0, 44.799]], "sites_fractional": [["Si", 0.9914, 0.5015, 0.6123], ["Si", 0.163, 0.8335, 0.6144], ["Si", 0.0, 0.0069, 0.6119], ["Si", 0.1646, 0.3352, 0.6101], ["Si", 0.3282, 0.6627, 0.6151], ["Si", 0.3316, 0.1749, 0.6122], ["Si", 0.508, 0.5061, 0.611], ["Si", 0.665, 0.8346, 0.6131], ["Si", 0.4963, 0.9993, 0.6133], ["Si", 0.6637, 0.3337, 0.6106], ["Si", 0.8345, 0.6732, 0.6106], ["Si", 0.8314, 0.1668, 0.6128], ["C", 0.1639, 0.6671, 0.5994], ["C", 0.3303, 0.0026, 0.5998], ["C", 0.165, 0.1694, 0.5969], ["C", 0.335, 0.5018, 0.5985], ["C", 0.495, 0.8316, 0.5994], ["C", 0.4994, 0.3354, 0.5968], ["C", 0.6694, 0.6727, 0.597], ["C", 0.8319, 0.0021, 0.598], ["C", 0.6647, 0.1657, 0.5985], ["C", 0.8291, 0.5026, 0.597], ["C", 0.0017, 0.8393, 0.5983], ["C", 0.9962, 0.3356, 0.5982], ["Si", 0.1666, 0.6671, 0.5566], ["Si", 0.3326, 0.0, 0.5566], ["Si", 0.1664, 0.1668, 0.5552], ["Si", 0.3339, 0.5009, 0.556], ["Si", 0.4985, 0.8326, 0.5566], ["Si", 0.4997, 0.3335, 0.5552], ["Si", 0.6672, 0.6679, 0.5553], ["Si", 0.8329, 0.0002, 0.5559], ["Si", 0.6662, 0.1659, 0.5559], ["Si", 0.8326, 0.5005, 0.5552], ["Si", 0.0007, 0.8346, 0.5559], ["Si", 0.999, 0.3336, 0.5558], ["C", 0.1667, 0.5, 0.5416], ["C", 0.3333, 0.8333, 0.5416], ["C", 0.1667, 1.0, 0.5416], ["C", 0.3333, 0.3333, 0.5416], ["C", 0.5, 0.6667, 0.5416], ["C", 0.5, 0.1667, 0.5416], ["C", 0.6667, 0.5, 0.5416], ["C", 0.8333, 0.8333, 0.5416], ["C", 0.6667, 1.0, 0.5416], ["C", 0.8333, 0.3333, 0.5416], ["C", 0.0, 0.6667, 0.5416], ["C", 0.0, 0.1667, 0.5416], ["Si", 0.1667, 0.5, 0.4993], ["Si", 0.3333, 0.8333, 0.4993], ["Si", 0.1667, 1.0, 0.4993], ["Si", 0.3333, 0.3333, 0.4993], ["Si", 0.5, 0.6667, 0.4993], ["Si", 0.5, 0.1667, 0.4993], ["Si", 0.6667, 0.5, 0.4993], ["Si", 0.8333, 0.8333, 0.4993], ["Si", 0.6667, 1.0, 0.4993], ["Si", 0.8333, 0.3333, 0.4993], ["Si", 0.0, 0.6667, 0.4993], ["Si", 0.0, 0.1667, 0.4993], ["C", 0.1667, 0.6667, 0.4852], ["C", 0.3333, 0.0, 0.4852], ["C", 0.1667, 0.1667, 0.4852], ["C", 0.3333, 0.5, 0.4852], ["C", 0.5, 0.8333, 0.4852], ["C", 0.5, 0.3333, 0.4852], ["C", 0.6667, 0.6667, 0.4852], ["C", 0.8333, 0.0, 0.4852], ["C", 0.6667, 0.1667, 0.4852], ["C", 0.8333, 0.5, 0.4852], ["C", 0.0, 0.8333, 0.4852], ["C", 0.0, 0.3333, 0.4852], ["Si", 0.1667, 0.6667, 0.4431], ["Si", 0.3333, 0.0, 0.4431], ["Si", 0.1667, 0.1667, 0.4431], ["Si", 0.3333, 0.5, 0.4431], ["Si", 0.5, 0.8333, 0.4431], ["Si", 0.5, 0.3333, 0.4431], ["Si", 0.6667, 0.6667, 0.4431], ["Si", 0.8333, 0.0, 0.4431], ["Si", 0.6667, 0.1667, 0.4431], ["Si", 0.8333, 0.5, 0.4431], ["Si", 0.0, 0.8333, 0.4431], ["Si", 0.0, 0.3333, 0.4431], ["C", 1.0, 0.5, 0.4292], ["C", 0.1667, 0.8333, 0.4292], ["C", 0.0, 0.0, 0.4292], ["C", 0.1667, 0.3333, 0.4292], ["C", 0.3333, 0.6667, 0.4292], ["C", 0.3333, 0.1667, 0.4292], ["C", 0.5, 0.5, 0.4292], ["C", 0.6667, 0.8333, 0.4292], ["C", 0.5, 1.0, 0.4292], ["C", 0.6667, 0.3333, 0.4292], ["C", 0.8333, 0.6667, 0.4292], ["C", 0.8333, 0.1667, 0.4292], ["Si", 1.0, 0.5, 0.3869], ["Si", 0.1667, 0.8333, 0.3869], ["Si", 0.0, 0.0, 0.3869], ["Si", 0.1667, 0.3333, 0.3869], ["Si", 0.3333, 0.6667, 0.3869], ["Si", 0.3333, 0.1667, 0.3869], ["Si", 0.5, 0.5, 0.3869], ["Si", 0.6667, 0.8333, 0.3869], ["Si", 0.5, 1.0, 0.3869], ["Si", 0.6667, 0.3333, 0.3869], ["Si", 0.8333, 0.6667, 0.3869], ["Si", 0.8333, 0.1667, 0.3869], ["C", 0.1667, 0.6667, 0.3728], ["C", 0.3333, 0.0, 0.3728], ["C", 0.1667, 0.1667, 0.3728], ["C", 0.3333, 0.5, 0.3728], ["C", 0.5, 0.8333, 0.3728], ["C", 0.5, 0.3333, 0.3728], ["C", 0.6667, 0.6667, 0.3728], ["C", 0.8333, 0.0, 0.3728], ["C", 0.6667, 0.1667, 0.3728], ["C", 0.8333, 0.5, 0.3728], ["C", 0.0, 0.8333, 0.3728], ["C", 0.0, 0.3333, 0.3728], ["H", 0.1667, 0.6667, 0.3489], ["H", 0.3333, 0.0, 0.3489], ["H", 0.1667, 0.1667, 0.3489], ["H", 0.3333, 0.5, 0.3489], ["H", 0.5, 0.8333, 0.3489], ["H", 0.5, 0.3333, 0.3489], ["H", 0.6667, 0.6667, 0.3489], ["H", 0.8333, 0.0, 0.3489], ["H", 0.6667, 0.1667, 0.3489], ["H", 0.8333, 0.5, 0.3489], ["H", 0.0, 0.8333, 0.3489], ["H", 0.0, 0.3333, 0.3489], ["Si", 0.0015, 0.505, 0.0005], ["Si", 0.1663, 0.8376, 0.0001], ["Si", 0.0002, 0.0013, 0.0005], ["Si", 0.1716, 0.3391, 0.9996], ["Si", 0.3332, 0.6726, 0.9997], ["Si", 0.3392, 0.1753, 0.0004], ["Si", 0.5032, 0.5044, 0.0004], ["Si", 0.6685, 0.8355, 0.9985], ["Si", 0.4998, 0.0039, 0.9981], ["Si", 0.6689, 0.3365, 0.0011], ["Si", 0.8326, 0.6672, 0.9995], ["Si", 0.8373, 0.169, 0.9989], ["C", 0.1676, 0.6717, 0.0141], ["C", 0.3347, 0.0047, 0.0133], ["C", 0.1693, 0.1705, 0.0135], ["C", 0.3361, 0.5057, 0.0136], ["C", 0.5016, 0.838, 0.0128], ["C", 0.5033, 0.3385, 0.0147], ["C", 0.6677, 0.67, 0.0138], ["C", 0.8339, 0.0023, 0.0137], ["C", 0.6685, 0.1678, 0.0129], ["C", 0.8344, 0.5021, 0.0145], ["C", 1.0, 0.8347, 0.014], ["C", 0.0027, 0.3366, 0.0133], ["Si", 0.1668, 0.6676, 0.0563], ["Si", 0.3337, 0.0007, 0.0559], ["Si", 0.1671, 0.1673, 0.056], ["Si", 0.3339, 0.5012, 0.056], ["Si", 0.5005, 0.8343, 0.0555], ["Si", 0.5006, 0.3343, 0.0566], ["Si", 0.6668, 0.6674, 0.056], ["Si", 0.833, 0.0002, 0.0559], ["Si", 0.667, 0.1663, 0.0557], ["Si", 0.8335, 0.5005, 0.0564], ["Si", 0.9998, 0.8333, 0.0562], ["Si", 0.0003, 0.3336, 0.0559], ["C", 0.1667, 0.5, 0.0701], ["C", 0.3333, 0.8333, 0.0701], ["C", 0.1667, 1.0, 0.0701], ["C", 0.3333, 0.3333, 0.0701], ["C", 0.5, 0.6667, 0.0701], ["C", 0.5, 0.1667, 0.0701], ["C", 0.6667, 0.5, 0.0701], ["C", 0.8333, 0.8333, 0.0701], ["C", 0.6667, 1.0, 0.0701], ["C", 0.8333, 0.3333, 0.0701], ["C", 0.0, 0.6667, 0.0701], ["C", 0.0, 0.1667, 0.0701], ["Si", 0.1667, 0.5, 0.1124], ["Si", 0.3333, 0.8333, 0.1124], ["Si", 0.1667, 1.0, 0.1124], ["Si", 0.3333, 0.3333, 0.1124], ["Si", 0.5, 0.6667, 0.1124], ["Si", 0.5, 0.1667, 0.1124], ["Si", 0.6667, 0.5, 0.1124], ["Si", 0.8333, 0.8333, 0.1124], ["Si", 0.6667, 1.0, 0.1124], ["Si", 0.8333, 0.3333, 0.1124], ["Si", 0.0, 0.6667, 0.1124], ["Si", 0.0, 0.1667, 0.1124], ["C", 0.1667, 0.6667, 0.1265], ["C", 0.3333, 0.0, 0.1265], ["C", 0.1667, 0.1667, 0.1265], ["C", 0.3333, 0.5, 0.1265], ["C", 0.5, 0.8333, 0.1265], ["C", 0.5, 0.3333, 0.1265], ["C", 0.6667, 0.6667, 0.1265], ["C", 0.8333, 0.0, 0.1265], ["C", 0.6667, 0.1667, 0.1265], ["C", 0.8333, 0.5, 0.1265], ["C", 0.0, 0.8333, 0.1265], ["C", 0.0, 0.3333, 0.1265], ["Si", 0.1667, 0.6667, 0.1686], ["Si", 0.3333, 0.0, 0.1686], ["Si", 0.1667, 0.1667, 0.1686], ["Si", 0.3333, 0.5, 0.1686], ["Si", 0.5, 0.8333, 0.1686], ["Si", 0.5, 0.3333, 0.1686], ["Si", 0.6667, 0.6667, 0.1686], ["Si", 0.8333, 0.0, 0.1686], ["Si", 0.6667, 0.1667, 0.1686], ["Si", 0.8333, 0.5, 0.1686], ["Si", 0.0, 0.8333, 0.1686], ["Si", 0.0, 0.3333, 0.1686], ["C", 1.0, 0.5, 0.1825], ["C", 0.1667, 0.8333, 0.1825], ["C", 0.0, 0.0, 0.1825], ["C", 0.1667, 0.3333, 0.1825], ["C", 0.3333, 0.6667, 0.1825], ["C", 0.3333, 0.1667, 0.1825], ["C", 0.5, 0.5, 0.1825], ["C", 0.6667, 0.8333, 0.1825], ["C", 0.5, 1.0, 0.1825], ["C", 0.6667, 0.3333, 0.1825], ["C", 0.8333, 0.6667, 0.1825], ["C", 0.8333, 0.1667, 0.1825], ["Si", 1.0, 0.5, 0.2248], ["Si", 0.1667, 0.8333, 0.2248], ["Si", 0.0, 0.0, 0.2248], ["Si", 0.1667, 0.3333, 0.2248], ["Si", 0.3333, 0.6667, 0.2248], ["Si", 0.3333, 0.1667, 0.2248], ["Si", 0.5, 0.5, 0.2248], ["Si", 0.6667, 0.8333, 0.2248], ["Si", 0.5, 1.0, 0.2248], ["Si", 0.6667, 0.3333, 0.2248], ["Si", 0.8333, 0.6667, 0.2248], ["Si", 0.8333, 0.1667, 0.2248], ["C", 0.1667, 0.6667, 0.2389], ["C", 0.3333, 0.0, 0.2389], ["C", 0.1667, 0.1667, 0.2389], ["C", 0.3333, 0.5, 0.2389], ["C", 0.5, 0.8333, 0.2389], ["C", 0.5, 0.3333, 0.2389], ["C", 0.6667, 0.6667, 0.2389], ["C", 0.8333, 0.0, 0.2389], ["C", 0.6667, 0.1667, 0.2389], ["C", 0.8333, 0.5, 0.2389], ["C", 0.0, 0.8333, 0.2389], ["C", 0.0, 0.3333, 0.2389], ["H", 0.1667, 0.6667, 0.2628], ["H", 0.3333, 0.0, 0.2628], ["H", 0.1667, 0.1667, 0.2628], ["H", 0.3333, 0.5, 0.2628], ["H", 0.5, 0.8333, 0.2628], ["H", 0.5, 0.3333, 0.2628], ["H", 0.6667, 0.6667, 0.2628], ["H", 0.8333, 0.0, 0.2628], ["H", 0.6667, 0.1667, 0.2628], ["H", 0.8333, 0.5, 0.2628], ["H", 0.0, 0.8333, 0.2628], ["H", 0.0, 0.3333, 0.2628], ["O", 0.2432, 0.2685, 0.7683], ["Dy", 0.8959, 0.8145, 0.928], ["Dy", 0.3863, 0.8187, 0.8633], ["O", 0.6674, 0.3377, 0.9644], ["O", 0.2075, 0.627, 0.7536], ["O", 0.666, 0.8388, 0.6489], ["Dy", 0.5824, 0.7741, 0.8036], ["O", 0.7874, 0.001, 0.7934], ["O", 0.4384, 0.1838, 0.9059], ["Hf", 0.5364, 0.3641, 0.9325], ["O", 0.6128, 0.853, 0.8504], ["O", 0.1474, 0.8228, 0.6513], ["O", 0.5331, 0.5167, 0.6469], ["O", 0.0414, 0.9325, 0.8523], ["Dy", 0.9405, 0.6906, 0.8598], ["O", 0.9973, 0.0004, 0.9642], ["O", 0.379, 0.516, 0.7196], ["Hf", 0.7546, 0.507, 0.6755], ["Dy", 0.295, 0.3565, 0.8151], ["O", 0.8663, 0.1847, 0.8452], ["Dy", 0.1247, 0.6112, 0.6811], ["O", 0.9659, 0.6371, 0.7939], ["Dy", 0.8511, 0.969, 0.8603], ["O", 0.4056, 0.847, 0.7993], ["O", 0.3467, 0.0631, 0.7187], ["O", 0.7818, 0.7424, 0.8837], ["O", 0.7119, 0.4787, 0.7572], ["O", 0.9921, 0.9393, 0.7443], ["Dy", 0.4515, 0.0841, 0.8048], ["Hf", 0.7969, 0.9637, 0.7469], ["O", 0.6942, 0.7564, 0.7617], ["O", 0.2752, 0.9948, 0.7733], ["O", 0.0075, 0.0237, 0.649], ["O", 0.1493, 0.0417, 0.9144], ["O", 0.3345, 0.2, 0.6483], ["O", 0.1695, 0.8449, 0.9627], ["O", 0.7062, 0.4174, 0.9072], ["O", 0.3227, 0.6737, 0.9631], ["O", 0.1579, 0.3259, 0.6467], ["O", 0.4541, 0.4496, 0.9033], ["Dy", 0.4739, 0.1659, 0.6788], ["Dy", 0.6349, 0.2477, 0.872], ["O", 0.3609, 0.1912, 0.9634], ["Dy", 0.5627, 0.6245, 0.8683], ["O", 0.0727, 0.3872, 0.6986], ["Dy", 0.3525, 0.5303, 0.9334], ["Dy", 0.996, 0.8616, 0.6801], ["O", 0.1698, 0.1951, 0.7054], ["O", 0.6882, 0.6421, 0.8259], ["O", 0.8493, 0.999, 0.9084], ["O", 0.1782, 0.2688, 0.8574], ["Dy", 0.9398, 0.6933, 0.746], ["O", 0.8238, 0.4395, 0.8481], ["Dy", 0.1471, 0.667, 0.9294], ["Dy", 0.3437, 0.8689, 0.7424], ["O", 0.5, 0.496, 0.9632], ["Dy", 0.3534, 0.4138, 0.6757], ["O", 0.3231, 0.8767, 0.9075], ["Dy", 0.6189, 0.945, 0.9275], ["Dy", 0.7646, 0.3105, 0.736], ["O", 0.6568, 0.1721, 0.7019], ["Dy", 0.1684, 0.4049, 0.7421], ["Hf", 0.2034, 0.0944, 0.7427], ["Dy", 0.244, 0.1057, 0.869], ["O", 0.6701, 0.8367, 0.962], ["O", 0.9063, 0.2217, 0.7546], ["O", 0.7059, 0.1561, 0.9045], ["O", 0.4985, 0.0051, 0.6502], ["O", 0.8277, 0.6638, 0.9637], ["O", 0.456, 0.7188, 0.9011], ["O", 0.4637, 0.2932, 0.8235], ["Dy", 0.1699, 0.637, 0.8016], ["O", 0.3089, 0.6396, 0.6518], ["O", 0.9639, 0.501, 0.6484], ["Hf", 0.8634, 0.2126, 0.8004], ["O", 0.3902, 0.5825, 0.8263], ["O", 0.8589, 0.0248, 0.7031], ["O", 0.1239, 0.7816, 0.7142], ["O", 0.5609, 0.3987, 0.6977], ["Hf", 0.3102, 0.017, 0.935], ["Dy", 0.6498, 0.9765, 0.6811], ["O", 0.8463, 0.1735, 0.9617], ["O", 0.4892, 0.0062, 0.961], ["O", 0.0749, 0.4231, 0.91], ["O", 0.1555, 0.6475, 0.8525], ["O", 0.6918, 0.2364, 0.7918], ["O", 0.7965, 0.6894, 0.7053], ["O", 0.8373, 0.1609, 0.65], ["O", 0.8864, 0.5012, 0.7074], ["O", 0.5913, 0.9182, 0.7332], ["Dy", 0.8377, 0.3474, 0.9334], ["O", 0.9985, 0.7023, 0.9058], ["Hf", 0.0074, 0.1954, 0.6779], ["Dy", 0.7235, 0.476, 0.8065], ["Dy", 0.05, 0.3963, 0.8603], ["O", 0.0762, 0.3907, 0.8064], ["O", 0.8441, 0.682, 0.6477], ["O", 0.1832, 0.3438, 0.9628], ["Dy", 0.5952, 0.5677, 0.7319], ["Dy", 0.034, 0.1674, 0.9326], ["O", 0.4252, 0.0413, 0.8522], ["O", 0.6611, 0.3344, 0.6473], ["O", 0.0012, 0.5123, 0.9641]]}, "structure_after_r2scan": {"lattice_angstrom": [[9.228, 5.328, 0.0], [-9.228, 5.328, 0.0], [0.0, 0.0, 44.799]], "sites_fractional": [["Si", 0.9921, 0.4985, 0.6124], ["Si", 0.1627, 0.8306, 0.6142], ["Si", 0.9996, 0.0025, 0.611], ["Si", 0.1662, 0.3324, 0.6098], ["Si", 0.3288, 0.6616, 0.6144], ["Si", 0.3328, 0.1716, 0.6121], ["Si", 0.5035, 0.5029, 0.6112], ["Si", 0.6655, 0.8316, 0.6127], ["Si", 0.4969, 0.9971, 0.613], ["Si", 0.6631, 0.3315, 0.6102], ["Si", 0.8322, 0.6677, 0.6112], ["Si", 0.8326, 0.1639, 0.6122], ["C", 0.1633, 0.6647, 0.5994], ["C", 0.3305, 0.9997, 0.5998], ["C", 0.1657, 0.1662, 0.5968], ["C", 0.3333, 0.5001, 0.5979], ["C", 0.4959, 0.83, 0.5993], ["C", 0.4988, 0.3337, 0.5969], ["C", 0.6679, 0.6685, 0.5973], ["C", 0.832, 0.9992, 0.5976], ["C", 0.6653, 0.1639, 0.5985], ["C", 0.8298, 0.4997, 0.5972], ["C", 0.9998, 0.8345, 0.5985], ["C", 0.9974, 0.3336, 0.5985], ["Si", 0.1663, 0.6664, 0.5564], ["Si", 0.3325, 0.9996, 0.5565], ["Si", 0.1667, 0.1663, 0.5552], ["Si", 0.3336, 0.5005, 0.5558], ["Si", 0.4988, 0.8323, 0.5565], ["Si", 0.4995, 0.3333, 0.5553], ["Si", 0.6671, 0.6672, 0.5555], ["Si", 0.8329, 0.9997, 0.5557], ["Si", 0.6664, 0.1655, 0.5559], ["Si", 0.8327, 0.5002, 0.5553], ["Si", 0.0001, 0.8336, 0.5559], ["Si", 0.9992, 0.3335, 0.5558], ["C", 0.1667, 0.5, 0.5416], ["C", 0.3333, 0.8333, 0.5416], ["C", 0.1667, 1.0, 0.5416], ["C", 0.3333, 0.3333, 0.5416], ["C", 0.5, 0.6667, 0.5416], ["C", 0.5, 0.1667, 0.5416], ["C", 0.6667, 0.5, 0.5416], ["C", 0.8333, 0.8333, 0.5416], ["C", 0.6667, 1.0, 0.5416], ["C", 0.8333, 0.3333, 0.5416], ["C", 0.0, 0.6667, 0.5416], ["C", 0.0, 0.1667, 0.5416], ["Si", 0.1667, 0.5, 0.4993], ["Si", 0.3333, 0.8333, 0.4993], ["Si", 0.1667, 1.0, 0.4993], ["Si", 0.3333, 0.3333, 0.4993], ["Si", 0.5, 0.6667, 0.4993], ["Si", 0.5, 0.1667, 0.4993], ["Si", 0.6667, 0.5, 0.4993], ["Si", 0.8333, 0.8333, 0.4993], ["Si", 0.6667, 1.0, 0.4993], ["Si", 0.8333, 0.3333, 0.4993], ["Si", 0.0, 0.6667, 0.4993], ["Si", 0.0, 0.1667, 0.4993], ["C", 0.1667, 0.6667, 0.4852], ["C", 0.3333, 0.0, 0.4852], ["C", 0.1667, 0.1667, 0.4852], ["C", 0.3333, 0.5, 0.4852], ["C", 0.5, 0.8333, 0.4852], ["C", 0.5, 0.3333, 0.4852], ["C", 0.6667, 0.6667, 0.4852], ["C", 0.8333, 0.0, 0.4852], ["C", 0.6667, 0.1667, 0.4852], ["C", 0.8333, 0.5, 0.4852], ["C", 0.0, 0.8333, 0.4852], ["C", 0.0, 0.3333, 0.4852], ["Si", 0.1667, 0.6667, 0.4431], ["Si", 0.3333, 0.0, 0.4431], ["Si", 0.1667, 0.1667, 0.4431], ["Si", 0.3333, 0.5, 0.4431], ["Si", 0.5, 0.8333, 0.4431], ["Si", 0.5, 0.3333, 0.4431], ["Si", 0.6667, 0.6667, 0.4431], ["Si", 0.8333, 0.0, 0.4431], ["Si", 0.6667, 0.1667, 0.4431], ["Si", 0.8333, 0.5, 0.4431], ["Si", 0.0, 0.8333, 0.4431], ["Si", 0.0, 0.3333, 0.4431], ["C", 1.0, 0.5, 0.4292], ["C", 0.1667, 0.8333, 0.4292], ["C", 0.0, 0.0, 0.4292], ["C", 0.1667, 0.3333, 0.4292], ["C", 0.3333, 0.6667, 0.4292], ["C", 0.3333, 0.1667, 0.4292], ["C", 0.5, 0.5, 0.4292], ["C", 0.6667, 0.8333, 0.4292], ["C", 0.5, 1.0, 0.4292], ["C", 0.6667, 0.3333, 0.4292], ["C", 0.8333, 0.6667, 0.4292], ["C", 0.8333, 0.1667, 0.4292], ["Si", 1.0, 0.5, 0.3869], ["Si", 0.1667, 0.8333, 0.3869], ["Si", 0.0, 0.0, 0.3869], ["Si", 0.1667, 0.3333, 0.3869], ["Si", 0.3333, 0.6667, 0.3869], ["Si", 0.3333, 0.1667, 0.3869], ["Si", 0.5, 0.5, 0.3869], ["Si", 0.6667, 0.8333, 0.3869], ["Si", 0.5, 1.0, 0.3869], ["Si", 0.6667, 0.3333, 0.3869], ["Si", 0.8333, 0.6667, 0.3869], ["Si", 0.8333, 0.1667, 0.3869], ["C", 0.1667, 0.6667, 0.3728], ["C", 0.3333, 0.0, 0.3728], ["C", 0.1667, 0.1667, 0.3728], ["C", 0.3333, 0.5, 0.3728], ["C", 0.5, 0.8333, 0.3728], ["C", 0.5, 0.3333, 0.3728], ["C", 0.6667, 0.6667, 0.3728], ["C", 0.8333, 0.0, 0.3728], ["C", 0.6667, 0.1667, 0.3728], ["C", 0.8333, 0.5, 0.3728], ["C", 0.0, 0.8333, 0.3728], ["C", 0.0, 0.3333, 0.3728], ["H", 0.1667, 0.6667, 0.3489], ["H", 0.3333, 0.0, 0.3489], ["H", 0.1667, 0.1667, 0.3489], ["H", 0.3333, 0.5, 0.3489], ["H", 0.5, 0.8333, 0.3489], ["H", 0.5, 0.3333, 0.3489], ["H", 0.6667, 0.6667, 0.3489], ["H", 0.8333, 0.0, 0.3489], ["H", 0.6667, 0.1667, 0.3489], ["H", 0.8333, 0.5, 0.3489], ["H", 0.0, 0.8333, 0.3489], ["H", 0.0, 0.3333, 0.3489], ["Si", 0.0011, 0.5013, 0.0009], ["Si", 0.1655, 0.8332, 0.0001], ["Si", 0.9994, 0.9978, 0.0004], ["Si", 0.1703, 0.3345, 0.9995], ["Si", 0.3346, 0.6689, 0.9998], ["Si", 0.3384, 0.1701, 0.0001], ["Si", 0.5036, 0.4998, 1.0], ["Si", 0.6681, 0.8322, 0.9991], ["Si", 0.4999, 0.0003, 0.9986], ["Si", 0.6688, 0.3334, 0.0011], ["Si", 0.8329, 0.6648, 0.9989], ["Si", 0.8372, 0.1658, 0.9992], ["C", 0.1682, 0.6683, 0.014], ["C", 0.3339, 0.0007, 0.0133], ["C", 0.169, 0.1669, 0.0132], ["C", 0.3363, 0.5015, 0.0132], ["C", 0.5015, 0.8349, 0.0131], ["C", 0.5025, 0.3342, 0.0144], ["C", 0.6675, 0.6662, 0.0136], ["C", 0.834, 0.9995, 0.0139], ["C", 0.6686, 0.1654, 0.013], ["C", 0.8342, 0.4999, 0.0143], ["C", 0.9999, 0.8319, 0.0138], ["C", 0.0026, 0.3336, 0.0135], ["Si", 0.1669, 0.6672, 0.0562], ["Si", 0.3333, 1.0, 0.0559], ["Si", 0.1671, 0.1666, 0.0559], ["Si", 0.334, 0.5004, 0.0559], ["Si", 0.5003, 0.8338, 0.0557], ["Si", 0.5004, 0.3336, 0.0564], ["Si", 0.6667, 0.6666, 0.0558], ["Si", 0.8331, 0.9998, 0.056], ["Si", 0.667, 0.1659, 0.0558], ["Si", 0.8333, 0.5001, 0.0562], ["Si", 0.9997, 0.8327, 0.056], ["Si", 0.0003, 0.333, 0.0559], ["C", 0.1667, 0.5, 0.0701], ["C", 0.3333, 0.8333, 0.0701], ["C", 0.1667, 1.0, 0.0701], ["C", 0.3333, 0.3333, 0.0701], ["C", 0.5, 0.6667, 0.0701], ["C", 0.5, 0.1667, 0.0701], ["C", 0.6667, 0.5, 0.0701], ["C", 0.8333, 0.8333, 0.0701], ["C", 0.6667, 1.0, 0.0701], ["C", 0.8333, 0.3333, 0.0701], ["C", 0.0, 0.6667, 0.0701], ["C", 0.0, 0.1667, 0.0701], ["Si", 0.1667, 0.5, 0.1124], ["Si", 0.3333, 0.8333, 0.1124], ["Si", 0.1667, 1.0, 0.1124], ["Si", 0.3333, 0.3333, 0.1124], ["Si", 0.5, 0.6667, 0.1124], ["Si", 0.5, 0.1667, 0.1124], ["Si", 0.6667, 0.5, 0.1124], ["Si", 0.8333, 0.8333, 0.1124], ["Si", 0.6667, 1.0, 0.1124], ["Si", 0.8333, 0.3333, 0.1124], ["Si", 0.0, 0.6667, 0.1124], ["Si", 0.0, 0.1667, 0.1124], ["C", 0.1667, 0.6667, 0.1265], ["C", 0.3333, 0.0, 0.1265], ["C", 0.1667, 0.1667, 0.1265], ["C", 0.3333, 0.5, 0.1265], ["C", 0.5, 0.8333, 0.1265], ["C", 0.5, 0.3333, 0.1265], ["C", 0.6667, 0.6667, 0.1265], ["C", 0.8333, 0.0, 0.1265], ["C", 0.6667, 0.1667, 0.1265], ["C", 0.8333, 0.5, 0.1265], ["C", 0.0, 0.8333, 0.1265], ["C", 0.0, 0.3333, 0.1265], ["Si", 0.1667, 0.6667, 0.1686], ["Si", 0.3333, 0.0, 0.1686], ["Si", 0.1667, 0.1667, 0.1686], ["Si", 0.3333, 0.5, 0.1686], ["Si", 0.5, 0.8333, 0.1686], ["Si", 0.5, 0.3333, 0.1686], ["Si", 0.6667, 0.6667, 0.1686], ["Si", 0.8333, 0.0, 0.1686], ["Si", 0.6667, 0.1667, 0.1686], ["Si", 0.8333, 0.5, 0.1686], ["Si", 0.0, 0.8333, 0.1686], ["Si", 0.0, 0.3333, 0.1686], ["C", 1.0, 0.5, 0.1825], ["C", 0.1667, 0.8333, 0.1825], ["C", 0.0, 0.0, 0.1825], ["C", 0.1667, 0.3333, 0.1825], ["C", 0.3333, 0.6667, 0.1825], ["C", 0.3333, 0.1667, 0.1825], ["C", 0.5, 0.5, 0.1825], ["C", 0.6667, 0.8333, 0.1825], ["C", 0.5, 1.0, 0.1825], ["C", 0.6667, 0.3333, 0.1825], ["C", 0.8333, 0.6667, 0.1825], ["C", 0.8333, 0.1667, 0.1825], ["Si", 1.0, 0.5, 0.2248], ["Si", 0.1667, 0.8333, 0.2248], ["Si", 0.0, 0.0, 0.2248], ["Si", 0.1667, 0.3333, 0.2248], ["Si", 0.3333, 0.6667, 0.2248], ["Si", 0.3333, 0.1667, 0.2248], ["Si", 0.5, 0.5, 0.2248], ["Si", 0.6667, 0.8333, 0.2248], ["Si", 0.5, 1.0, 0.2248], ["Si", 0.6667, 0.3333, 0.2248], ["Si", 0.8333, 0.6667, 0.2248], ["Si", 0.8333, 0.1667, 0.2248], ["C", 0.1667, 0.6667, 0.2389], ["C", 0.3333, 0.0, 0.2389], ["C", 0.1667, 0.1667, 0.2389], ["C", 0.3333, 0.5, 0.2389], ["C", 0.5, 0.8333, 0.2389], ["C", 0.5, 0.3333, 0.2389], ["C", 0.6667, 0.6667, 0.2389], ["C", 0.8333, 0.0, 0.2389], ["C", 0.6667, 0.1667, 0.2389], ["C", 0.8333, 0.5, 0.2389], ["C", 0.0, 0.8333, 0.2389], ["C", 0.0, 0.3333, 0.2389], ["H", 0.1667, 0.6667, 0.2628], ["H", 0.3333, 0.0, 0.2628], ["H", 0.1667, 0.1667, 0.2628], ["H", 0.3333, 0.5, 0.2628], ["H", 0.5, 0.8333, 0.2628], ["H", 0.5, 0.3333, 0.2628], ["H", 0.6667, 0.6667, 0.2628], ["H", 0.8333, 0.0, 0.2628], ["H", 0.6667, 0.1667, 0.2628], ["H", 0.8333, 0.5, 0.2628], ["H", 0.0, 0.8333, 0.2628], ["H", 0.0, 0.3333, 0.2628], ["O", 0.2196, 0.2357, 0.7673], ["Dy", 0.9126, 0.8135, 0.9274], ["Dy", 0.3944, 0.8031, 0.8657], ["O", 0.6669, 0.3322, 0.9642], ["O", 0.1897, 0.614, 0.7519], ["O", 0.6704, 0.8356, 0.6486], ["Dy", 0.5743, 0.7467, 0.802], ["O", 0.7871, 0.9835, 0.7945], ["O", 0.4401, 0.1654, 0.9051], ["Hf", 0.5324, 0.347, 0.9319], ["O", 0.6097, 0.8176, 0.8495], ["O", 0.1468, 0.8175, 0.6511], ["O", 0.5144, 0.5108, 0.6471], ["O", 0.0506, 0.9276, 0.8519], ["Dy", 0.9693, 0.6913, 0.8594], ["O", 0.9956, 0.9954, 0.964], ["O", 0.3831, 0.4886, 0.7227], ["Hf", 0.779, 0.4932, 0.6758], ["Dy", 0.2591, 0.3239, 0.8136], ["O", 0.8388, 0.1648, 0.8463], ["Dy", 0.1376, 0.6082, 0.6812], ["O", 0.9735, 0.629, 0.7969], ["Dy", 0.8542, 0.9582, 0.86], ["O", 0.41, 0.8356, 0.795], ["O", 0.3852, 0.0765, 0.7245], ["O", 0.7983, 0.7314, 0.8811], ["O", 0.7268, 0.4744, 0.7579], ["O", 0.9873, 0.9192, 0.7435], ["Dy", 0.4341, 0.0631, 0.8055], ["Hf", 0.7989, 0.9565, 0.7465], ["O", 0.6847, 0.7481, 0.7597], ["O", 0.2531, 0.9562, 0.7734], ["O", 0.0068, 0.0156, 0.6482], ["O", 0.1486, 0.0294, 0.9151], ["O", 0.3391, 0.1927, 0.6486], ["O", 0.167, 0.8359, 0.9625], ["O", 0.702, 0.4024, 0.9061], ["O", 0.3289, 0.6683, 0.963], ["O", 0.1629, 0.3205, 0.6464], ["O", 0.4429, 0.4257, 0.9027], ["Dy", 0.4793, 0.1604, 0.6792], ["Dy", 0.6433, 0.2239, 0.8718], ["O", 0.3602, 0.18, 0.9627], ["Dy", 0.5797, 0.6086, 0.8701], ["O", 0.0994, 0.3774, 0.6978], ["Dy", 0.3528, 0.5161, 0.934], ["Dy", 0.0006, 0.8574, 0.6803], ["O", 0.1675, 0.1517, 0.7022], ["O", 0.6461, 0.59, 0.8238], ["O", 0.8467, 0.9798, 0.9077], ["O", 0.1476, 0.2477, 0.8581], ["Dy", 0.9655, 0.6799, 0.7454], ["O", 0.8378, 0.4313, 0.8495], ["Dy", 0.1515, 0.654, 0.9308], ["Dy", 0.3554, 0.8628, 0.7433], ["O", 0.5005, 0.4858, 0.9626], ["Dy", 0.3503, 0.3906, 0.677], ["O", 0.3384, 0.8632, 0.9096], ["Dy", 0.6097, 0.9293, 0.9289], ["Dy", 0.7554, 0.2931, 0.7362], ["O", 0.6811, 0.1845, 0.697], ["Dy", 0.1702, 0.3968, 0.7424], ["Hf", 0.201, 0.0706, 0.7421], ["Dy", 0.2468, 0.1115, 0.869], ["O", 0.6674, 0.8309, 0.9628], ["O", 0.8909, 0.2013, 0.7549], ["O", 0.7135, 0.1449, 0.9061], ["O", 0.5003, 0.0018, 0.6501], ["O", 0.8313, 0.6621, 0.963], ["O", 0.4688, 0.7039, 0.9017], ["O", 0.3883, 0.2248, 0.828], ["Dy", 0.1861, 0.6245, 0.8013], ["O", 0.3105, 0.6439, 0.6511], ["O", 0.9669, 0.4968, 0.6494], ["Hf", 0.8459, 0.1894, 0.8011], ["O", 0.3558, 0.5552, 0.8126], ["O", 0.8614, 0.0142, 0.7026], ["O", 0.1449, 0.7925, 0.7127], ["O", 0.5796, 0.3915, 0.6975], ["Hf", 0.3109, 0.0046, 0.9348], ["Dy", 0.6552, 0.9749, 0.68], ["O", 0.8475, 0.1689, 0.962], ["O", 0.4897, 0.0002, 0.9615], ["O", 0.0688, 0.4158, 0.9099], ["O", 0.166, 0.6397, 0.8525], ["O", 0.6769, 0.2228, 0.7942], ["O", 0.817, 0.6727, 0.7059], ["O", 0.843, 0.1561, 0.6495], ["O", 0.9081, 0.4886, 0.7104], ["O", 0.5973, 0.9233, 0.7317], ["Dy", 0.8372, 0.3423, 0.9341], ["O", 0.0146, 0.7005, 0.9054], ["Hf", 0.0103, 0.1802, 0.6763], ["Dy", 0.7477, 0.4733, 0.8062], ["Dy", 0.0296, 0.383, 0.8603], ["O", 0.0548, 0.3652, 0.8069], ["O", 0.841, 0.6683, 0.6485], ["O", 0.179, 0.3353, 0.9626], ["Dy", 0.6104, 0.5575, 0.7312], ["Dy", 0.0251, 0.158, 0.9326], ["O", 0.4492, 0.0203, 0.8519], ["O", 0.661, 0.3316, 0.6467], ["O", 0.0015, 0.506, 0.9645]]}, "definitions": "The barrier for holes is the channel's valence edge less the insulator's, and that for electrons is the insulator's conduction edge less the channel's. By our own rule, the glass's valence edge passes over one filled level for every 20 anions, which in oxides usually puts it 0.2 to 0.7 eV under the highest, and with nitrogen can put it further. Its conduction edge passes over up to as many empty levels that are spread over fewer than ten atoms.", "notes_on_the_results": {"caveats": ["Half or more of this design's stacks partly crystallised, so its mean barriers aren't those of a wholly amorphous insulator."]}, "run_times": ["r²SCAN and HSE06 on the channel's crystal in our DFT code (8 atoms): 8 s on 16 vCPUs (Intel Xeon).", "melt, quench and vibrations of the glass with PET-MAD, 6 runs (104 atoms): 1,430 to 1,929 s each on 4 vCPUs (AMD EPYC).", "r²SCAN relaxation of the glass in our DFT code, 6 runs (104 atoms): 166 to 786 s each on 16 vCPUs (AMD EPYC, Intel Xeon).", "levels of the glass in our DFT code, once with HSE06 and twice with dielectric-dependent PBE0, 6 runs (104 atoms): 301 to 602 s each on 16 vCPUs (AMD EPYC, Intel Xeon).", "melt and quench of the insulator on the channel with PET-MAD, 10 runs (271 atoms): 616 to 1,399 s each on 16 vCPUs (AMD EPYC, Intel Xeon).", "r²SCAN relaxation of the stack in our DFT code, 10 runs (367 atoms): 161 to 451 s each on 16 vCPUs (AMD EPYC)."]}